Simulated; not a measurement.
{"formula": "RaLaAlO4", "space_group": "P2_12_12_1", "property": "electric field gradients and quadrupole couplings", "method": {"name": "r²SCAN", "program": "dft", "known_error": "In our tests on 74 crystals, 83 quadrupole couplings of various elements lay typically 10% from the measured ones, and within 25% four times in five, though small ones can be far off."}, "notes": ["The gradients are for atoms at rest. Vzz is the tensor's principal value of largest size. A coupling is the size of eQVzz/h, for the isotope's tabulated quadrupole moment Q (Stone, IAEA, INDC(NDS)-0833, 2021). A site's number counts its element's sites in the structure's order.", "We haven't compared a gradient at Ra with measurement, so the known error doesn't cover it.", "The values leave out spin–orbit coupling.", "The remaining notes are on the crystal's structure and ground state.", "Nearly all the compounds of Ra from which the hull is built are copies of like elements' compounds, so a missing competing phase is likelier than usual.", "The gap in r²SCAN is typically 20 to 30% too narrow, by our tests."], "caution": "Some of these results are doubtful; see the notes after them.", "values": {"sites": {"Ra": {"Vzz_1e21_V_per_m2": 18.7, "asymmetry": 0.77}, "La": {"Vzz_1e21_V_per_m2": 12.1, "asymmetry": 0.62, "isotope": "139La", "quadrupole_coupling_size_MHz": 60.2, "highest_NQR_line_MHz": 12.4}, "Al": {"Vzz_1e21_V_per_m2": -1.43, "asymmetry": 0.97, "isotope": "27Al", "quadrupole_coupling_size_MHz": 5.07, "highest_NQR_line_MHz": 1.35}, "O1": {"Vzz_1e21_V_per_m2": -1.6, "asymmetry": 0.87, "isotope": "17O", "quadrupole_coupling_size_MHz": 0.988, "highest_NQR_line_MHz": 0.267}, "O2": {"Vzz_1e21_V_per_m2": -1.77, "asymmetry": 0.48, "isotope": "17O", "quadrupole_coupling_size_MHz": 1.1, "highest_NQR_line_MHz": 0.316}, "O3": {"Vzz_1e21_V_per_m2": 0.69, "asymmetry": 0.47, "isotope": "17O", "quadrupole_coupling_size_MHz": 0.427, "highest_NQR_line_MHz": 0.123}, "O4": {"Vzz_1e21_V_per_m2": -1.97, "asymmetry": 0.97, "isotope": "17O", "quadrupole_coupling_size_MHz": 1.22, "highest_NQR_line_MHz": 0.324}}}, "structure": {"cell": {"a": 5.884, "b": 7.38, "c": 9.922}, "sites": [["Ra", "4a", 0.0097, 0.0833, 0.4178], ["La", "4a", 0.0111, 0.2473, 0.8028], ["Al", "4a", 0.0197, 0.5254, 0.4179], ["O", "4a", 0.0051, 0.4224, 0.5793], ["O", "4a", 0.131, 0.7419, 0.449], ["O", "4a", 0.2386, 0.4281, 0.3181], ["O", "4a", 0.2401, 0.9899, 0.1688]], "relaxed_in": "r²SCAN", "starting_structure": "a guess, made by putting other elements into another crystal's structure, with its cell estimated from like compounds, by learned potentials and a fit to DFT's volumes"}, "ground_state": {"method": "r²SCAN", "program": "dft", "energy_above_hull_meV_per_atom": 0, "magnetic_order": "none"}, "notes_on_the_results": {"notes": ["By Löwdin's projections, Al's p orbital along the axis of Vzz holds 0.46 electrons, and the two across it 0.44 each on average. These counts move charge from anions to cations, so they compare only between sites with like neighbours, and to about 0.03 electron. In our tests an imbalance of under 0.2 electron followed the gradient poorly.", "Where the asymmetry is near 1, Vzz's sign and axis say little."]}, "run_times": {"this_property": ["r²SCAN single point with electric field gradients (28 atoms, 90 k-points): 20 s on 16 vCPUs (Intel Xeon).", "r²SCAN single point (28 atoms, 90 k-points): 43 s on 16 vCPUs (Intel Xeon).", "Together these used 17 vCPU-minutes."]}}